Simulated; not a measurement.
{"formula": "Rb3Y2PaTe6", "space_group": "C2/m", "property": "Bader charges", "method": {"name": "r²SCAN+rVV10, with Bader's analysis of the density", "program": "our DFT code", "known_error": "In our tests on over 100 crystals, our DFT code's and VASP's mean charges of an element differed by 0.01 e in the median, and by about 0.3 e at most, in perchlorates, where our DFT code's match a calculation with all the electrons."}, "notes": ["A Bader charge is not an oxidation state: in a salt it's usually smaller, and in an alloy it also counts how the atoms share the space.", "Our own script averages the atoms' charges, and gives any maximum of the density on a bond between two like atoms of a non-metal or metalloid to those atoms.", "Electrons between the atoms, as in an electride, count as an atom's unless the density has a maximum there.", "The values leave out spin–orbit coupling.", "The remaining notes are on the crystal's structure and ground state.", "Few compounds of Pa have been made, so a missing competing phase is likelier than usual.", "A partly filled 5f shell has several states in r²SCAN, and a calculation can end in one that is up to 0.1 eV per atom above the lowest, with another gap and another ranking of the magnetic orders. In our tests, r²SCAN's volumes for metals with moments on uranium, plutonium or americium ran from 6% too small to 15% too large.", "The ground state's moments on protactinium are the spins alone, without the orbital moments that spin–orbit coupling brings. The real moments on protactinium, and their order, may be quite different, and in many such metals they vanish.", "DFT can miss strong correlation in the 5f bands of protactinium, so the real states at the Fermi level may be quite different.", "r²SCAN+rVV10 can give a metal moments that are too large, or that the real one lacks, and can choose the wrong order."], "structure": {"cell": {"a": 7.806, "b": 13.513, "c": 8.85, "beta": 107.11}, "sites": [["Rb", "2a", 0, 0, 0], ["Rb", "4g", 0, 0.3348, 0], ["Y", "4h", 0, 0.1678, 0.5], ["Pa", "2d", 0, 0.5, 0.5], ["Te", "4i", 0.2299, 0, 0.7038], ["Te", "8j", 0.2373, 0.3315, 0.705]], "relaxed_in": "r²SCAN+rVV10", "starting_structure": "a calculated one from the Alexandria database"}, "values": {"mean_charges_e": {"Rb": 0.77, "Y": 1.85, "Pa": 1.85, "Te": -1.31}, "mean_basin_volumes_Å3": {"Rb": 29.5, "Y": 17.0, "Pa": 24.6, "Te": 49.8}}, "ground_state": {"method": "r²SCAN+rVV10", "program": "our DFT code", "energy_above_hull_meV_per_atom": 20, "magnetic_order": "antiferromagnetic"}, "run_times": {"this_property": ["Our DFT code, r²SCAN+rVV10 single point with Bader charges (24 atoms, 120 k-points, spin-polarised): 16 min on 16 vCPUs (Intel Xeon)."]}}